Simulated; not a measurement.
{"formula": "Y3Mg2Ag", "space_group": "P4/mmm", "property": "electric field gradients and quadrupole couplings", "method": {"name": "r²SCAN", "program": "dft", "known_error": "In our tests on 74 crystals, none a known magnet or with a U, 83 quadrupole couplings lay typically 10% from the measured ones, but small ones can be far off, and in four salts with nearly degenerate d orbitals Fe's Mössbauer splittings were mostly 1.6 to 3 times too large."}, "notes": ["The gradients are for atoms at rest. Vzz is the tensor's principal value of largest size. A coupling is the size of eQVzz/h, for the isotope's tabulated quadrupole moment Q (Stone, IAEA, INDC(NDS)-0833, 2021). A site's number counts its element's sites in the structure's order.", "The gradients are those of the magnetic state, whose order, uneven filling of the orbitals or slight distortion can give a site a gradient or an asymmetry that the structure's symmetry forbids. Where it makes a site's atoms differ, the largest is given. An NQR line leaves out the hyperfine field of that order, which would split it."], "caution": "Some of these results are doubtful; see the notes after them.", "values": {"sites": {"Y1": {"Vzz_1e21_V_per_m2": 0.3, "asymmetry": 0.0}, "Y2": {"Vzz_1e21_V_per_m2": 0.44, "asymmetry": 0.0}, "Mg": {"Vzz_1e21_V_per_m2": 0.2, "asymmetry": 0.0, "Vzz_axis": "along c", "isotope": "25Mg", "quadrupole_coupling_size_MHz": 0.951, "highest_NQR_line_MHz": 0.285}, "Ag": {"Vzz_1e21_V_per_m2": -3.35, "asymmetry": 0.0}}}, "structure": {"cell": {"a": 3.723, "c": 11.396}, "sites": [["Y", "1a", 0, 0, 0], ["Y", "2g", 0, 0, 0.3464], ["Mg", "2h", 0.5, 0.5, 0.1694], ["Ag", "1d", 0.5, 0.5, 0.5]], "relaxed_in": "r²SCAN", "starting_structure": "a calculated one from the Alexandria database"}, "ground_state": {"method": "r²SCAN", "program": "dft", "energy_above_hull_meV_per_atom": 6, "magnetic_order": "ferromagnetic", "kind_of_order_is_decided_in_this_method": false}, "notes_on_the_results": {"notes": ["At Y1, Y2 and Ag, a coarser mesh of k-points may change the gradient by up to a quarter, or by 0.04 × 10²¹ V/m² where it is small.", "The remaining notes are on the crystal's structure and ground state.", "The magnetic order is undecided, since a rougher run with opposed spins, which are slight within the atomic spheres, ended near or below parallel spins and wasn't followed up. DFT often gives a metal weak moments that the real one lacks, so this one's may not be real."]}, "run_times": {"this_property": ["r²SCAN single point with electric field gradients, 2 runs (6 atoms, spin-polarised): 30 s (1,152 k-points) and 39 s (2,420 k-points) on 16 vCPUs (AMD EPYC)."]}}